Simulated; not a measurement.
{"formula": "La2PdSn2", "space_group": "C2/m", "property": "plasma frequency and Fermi velocity", "method": {"name": "r²SCAN", "program": "The DFT code and BoltzTraP2 26.3.1", "known_error": "In our tests on 28 metals, its plasma frequencies missed the measured ones by 13% in the median and were mostly too high, most of all in the magnets Fe and FeSn, at 1.7 and 2.6 times the measured."}, "notes": ["BoltzTraP2 interpolated the bands from 4075 irreducible k-points. The sums over the Fermi surface are at 300 K, without spin–orbit coupling. The plasma frequency is Drude's, unscreened. All electrons are taken to have one mean free path λ, which isn't calculated. Correlations that make electrons heavier are left out."], "values": {"plasma_frequency_eV": 1.72, "rms_fermi_velocity_1e5_m_per_s": 2.47, "resistivity_times_mean_free_path_1e-16_ohm_m2": 45.1, "lowest_plasma_frequency_eV": 1.55, "highest_plasma_frequency_eV": 1.82, "resistivity_times_mean_free_path_along_best_axis_1e-16_ohm_m2": 40.6, "resistivity_times_mean_free_path_along_worst_axis_1e-16_ohm_m2": 55.2}, "structure": {"cell": {"a": 11.697, "b": 4.606, "c": 12.103, "beta": 118.73}, "sites": [["La", "4i", 0.0552, 0, 0.354], ["La", "4i", 0.1922, 0, 0.1099], ["Pd", "4i", 0.2659, 0, 0.6887], ["Sn", "4i", 0.3661, 0, 0.4104], ["Sn", "4i", 0.4809, 0, 0.1161]], "relaxed_in": "r²SCAN", "starting_structure": "a calculated one from the Open Quantum Materials Database"}, "ground_state": {"method": "r²SCAN", "program": "dft", "energy_above_hull_meV_per_atom": 20, "magnetic_order": "none"}, "notes_on_the_results": {"notes": ["The plasma frequency is 1.82 eV along b, 1.78 at 3° from c and 1.55 at 3° from the normal to the bc plane, with a root mean square of 1.72. On their own k-mesh, these sums have 0.53 states per eV and atom at the Fermi level.", "The resistivity times λ is 40.6 × 10⁻¹⁶ Ω m² along b, 42.2 at 7° from c and 55.2 at 7° from the normal to the bc plane, with a harmonic mean of 45.1."]}, "run_times": {"this_property": ["r²SCAN single point with band energies, 11 runs (10 atoms, 196 k-points): from 26 s (bands at 82 k-points) to 2.6 min (bands at 1,639 k-points) on 16 vCPUs (Intel Xeon), summing to 14 min.", "BoltzTraP2, band interpolation and Boltzmann transport, 4 runs (10 atoms, 6 bands): from 2 s (82 irreducible k-points) to 10 s (1,639 irreducible k-points) on 4 vCPUs (Intel Xeon), summing to 17 s.", "BoltzTraP2, band interpolation and Boltzmann transport (10 atoms, 6 bands, 4,075 irreducible k-points): 41 s on 32 vCPUs (AMD EPYC).", "Together these used 4.1 vCPU-hours."]}}